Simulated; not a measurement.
{"formula": "LaGa2Al2", "space_group": "P4/nmm", "property": "Bader charges", "method": {"name": "r²SCAN, with Bader's analysis of the density", "program": "our DFT code", "known_error": "In our tests on over 100 crystals, our DFT code's and VASP's mean charges of an element differed by 0.01 e in the median, and by about 0.3 e at most, in perchlorates, where our DFT code's match a calculation with all the electrons."}, "notes": ["Sites are numbered by element in the order of the structure's list, and are given only where an element's atoms differ by 0.05 e or more.", "A Bader charge is not an oxidation state: in a salt it's usually smaller, and in an alloy it also counts how the atoms share the space.", "Our own script averages the atoms' charges, and gives any maximum of the density on a bond between two like atoms of a non-metal or metalloid to those atoms.", "Electrons between the atoms, as in an electride, count as an atom's unless the density has a maximum there."], "caution": "The crystal's structure or ground state is in some doubt; see the notes after the results.", "values": {"mean_charges_e": {"La": 1.41, "Ga": -1.7, "Al": 1.0}, "charges_of_unlike_sites_e": {"Ga1": -1.35, "Ga2": -2.06, "Al1": 0.96, "Al2": 1.04}, "mean_basin_volumes_Å3": {"La": 23.6, "Ga": 26.8, "Al": 12.8}}, "structure": {"origin_choice": 2, "cell": {"a": 4.418, "c": 10.545}, "sites": [["La", "2c", 0.25, 0.25, 0.2444], ["Ga", "2a", 0.75, 0.25, 0], ["Ga", "2c", 0.25, 0.25, 0.6333], ["Al", "2b", 0.75, 0.25, 0.5], ["Al", "2c", 0.25, 0.25, 0.8724]], "relaxed_in": "r²SCAN", "starting_structure": "a calculated one from the Alexandria database"}, "ground_state": {"method": "r²SCAN", "program": "our DFT code", "energy_above_hull_meV_per_atom": 45, "magnetic_order": "none"}, "notes_on_the_results": {"notes": ["The remaining notes are on the crystal's structure and ground state.", "The crystal lies 45 meV per atom above another structure of this formula, one from the Materials Project in space group I4/mmm."]}, "run_times": {"this_property": ["Our DFT code, r²SCAN single point with Bader charges (10 atoms, 432 k-points): 52 s on 4 vCPUs (Intel Xeon)."]}}